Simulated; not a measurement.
{"formula": "Li2SbBS4", "space_group": "Pmn2_1", "property": "band gap", "method": {"name": "HSE06, without phonons or spin–orbit coupling, but for the values that name the coupling", "program": "dft", "known_error": "In our tests on 150 semiconductors to which it gave 1 to 4 eV, HSE06 missed the measured gap by 0.3 eV on average, and was up to about 1 eV too narrow in ionic ones."}, "notes": ["HSE06's band edges were sought on its k-mesh, at points where the ground state's bands lie at or near their edges, and where its own levels pointed to a narrower gap. So a place that symmetry doesn't fix is usually taken from those bands, and is only rough.", "The change that spin–orbit coupling makes to the gap is from HSE06 made self-consistent with it.", "Coordinates of k are in the reciprocal axes of the conventional cell."], "values": {"band_gap_eV": 1.78, "gap_type": "indirect", "valence_top_at": "zone-boundary point k = (0.5, 0.5, 0.5)", "conduction_bottom_at": "zone-boundary point k = (0, 0.5, 0)", "least_direct_gap_eV": 2.27, "least_direct_gap_at": "near k = (0.5, 0.35, 0.48)", "band_gap_with_spin_orbit_eV": 1.77, "least_direct_gap_with_spin_orbit_eV": 2.13}, "structure": {"cell": {"a": 8.45, "b": 6.278, "c": 5.728}, "sites": [["Li", "4b", 0.2466, 0.1804, 0], ["Sb", "2a", 0, 0.7191, 0.0112], ["B", "2a", 0, 0.3446, 0.4878], ["S", "2a", 0, 0.3465, 0.1425], ["S", "2a", 0, 0.6424, 0.5827], ["S", "4b", 0.1857, 0.1956, 0.5851]], "relaxed_in": "r²SCAN", "starting_structure": "a calculated one from the Alexandria database"}, "ground_state": {"method": "r²SCAN", "program": "dft", "energy_above_hull_meV_per_atom": 58, "band_gap_eV": 1.36, "band_gap_with_spin_orbit_eV": 1.34, "magnetic_order": "none"}, "run_times": {"this_property": ["HSE06 single point with band energies, 2 runs (16 atoms, bands at 3 k-points): 20 s (18 k-points) and 60 s (64 k-points) on 16 vCPUs (Intel Xeon).", "HSE06+SOC single point with band energies (16 atoms, 18 k-points, bands at 3 k-points): 1.8 min on 16 vCPUs (Intel Xeon).", "Together these used 50 vCPU-minutes."]}}